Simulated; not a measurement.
{"material": "amorphous B₀.₆Tm₀.₄O₁.₅ on 4H-SiC", "family": "amorphous insulators on GaN and silicon carbide", "design": {"channel": "4H-SiC", "host": "B", "guest": "Tm", "share": 0.4, "nitrogen": 0}, "what": "one periodic stack of amorphous B₀.₆Tm₀.₄O₁.₅ and 4H-SiC(0001), with two interfaces", "formula": "Tm17B25C120H24O75Si120", "method": "Quenched from the melt with the learned potential PET-MAD, and partly relaxed in r²SCAN (our DFT code) with the channel's inner planes held. The barriers use this stack's line-up, HSE06 edges for the channel, and dielectric-dependent PBE0 edges for the vibrating glass. The channel is two mirrored halves, whose backs are capped with hydrogen and face each other across a gap.", "check_against_measurements": {"summary": "Barriers for holes were compared with 18 photoemission values from three groups, mostly of simple oxides on GaN. A change of insulator within one group's values was 0.63 eV off, against 1.03 eV for predicting no change, but among the metal oxides alone it was hardly better than predicting no change. Barriers for electrons failed the same check (1.6 eV off, no better than no change), and oxynitrides, the interface's own dipole and the other properties are unchecked.", "properties": {"barrier for holes": {"bar": "missed, with an error in a change of 0.63 eV, where 0.5 was allowed and predicting no change gives 1.03", "least_change_taken_as_resolved": "0.65 eV"}}, "failed": {"barrier for electrons": "an error in a change of 1.63 eV, against a bar of 0.50 and 1.60 for predicting no change"}}, "known_limit": "Against 12 measured cases on GaN and SiC, ten of this method's conduction edges were within about 0.8 eV, as often high as low. MgO's was about 3 eV too low, and that of an oxide of Al and Ti 1.5 eV too high. So a change in the barrier for electrons between insulators was no better than predicting none. Where our DFT code holds a lanthanide's 4f shell in the core, it uses pslibrary's PAW files with an added f projector. That projector was set by agreement with VASP, so a repeat in VASP isn't wholly independent.", "caveats": ["The learned potential treated Tm as Lu. DFT has Tm with its 4f shell in the core, so the edges leave out any 4f levels.", "By our own rule, a cell is partly crystallised if its cations' strongest Bragg peak is over half a perfect crystal's. Glassy ones have 0.15 to 0.4 of it, and some lie between.", "The hybrid's gaps of these glasses can miss those of real films by about 2 eV either way. Silica's is 9.9 eV against a measured 8.9 (Afanas'ev and Stesmans, 2000), and MgO's barriers on GaN are 2.3 eV for holes and 0.1 for electrons, against a measured 1.2 and 2.8 (Supardan and colleagues, 2019)."], "quench_ps": 13.8, "partly_crystallised": false, "strongest_bragg_peak_of_the_cations": 0.232, "barriers_ev": {"electrons": 1.857, "holes": 2.634}, "r2scan_gap_at_one_k_point_ev": 2.714, "largest_force_left_ev_angstrom": 0.114, "structure_from_learned_potential": {"lattice_angstrom": [[9.228, 5.328, 0.0], [-9.228, 5.328, 0.0], [0.0, 0.0, 43.963]], "sites_fractional": [["Si", 0.0032, 0.5051, 0.6237], ["Si", 0.1636, 0.8265, 0.6194], ["Si", 0.9948, 0.9939, 0.6196], ["Si", 0.166, 0.3293, 0.6243], ["Si", 0.3338, 0.6607, 0.6247], ["Si", 0.3236, 0.1556, 0.6247], ["Si", 0.4968, 0.4923, 0.6223], ["Si", 0.6681, 0.8325, 0.6224], ["Si", 0.4973, 0.9998, 0.6242], ["Si", 0.6593, 0.3324, 0.6233], ["Si", 0.83, 0.6702, 0.6241], ["Si", 0.8314, 0.1656, 0.6237], ["C", 0.1691, 0.6631, 0.6077], ["C", 0.3307, 0.9957, 0.6085], ["C", 0.163, 0.163, 0.609], ["C", 0.332, 0.495, 0.6094], ["C", 0.4991, 0.8323, 0.6107], ["C", 0.4924, 0.3251, 0.6088], ["C", 0.6624, 0.6621, 0.6086], ["C", 0.831, 0.0006, 0.6074], ["C", 0.6648, 0.1674, 0.6101], ["C", 0.831, 0.5006, 0.6112], ["C", 0.9972, 0.8284, 0.6073], ["C", 0.9998, 0.3344, 0.6106], ["Si", 0.1675, 0.6656, 0.5654], ["Si", 0.3334, 0.9998, 0.5658], ["Si", 0.1666, 0.1666, 0.566], ["Si", 0.333, 0.4992, 0.5662], ["Si", 0.4995, 0.8331, 0.5667], ["Si", 0.4983, 0.3314, 0.566], ["Si", 0.6658, 0.6657, 0.5659], ["Si", 0.8327, 0.0005, 0.5653], ["Si", 0.6662, 0.1668, 0.5664], ["Si", 0.8329, 0.5004, 0.5667], ["Si", 0.999, 0.832, 0.565], ["Si", 0.0002, 0.3337, 0.5667], ["C", 0.1667, 0.5, 0.5519], ["C", 0.3333, 0.8333, 0.5519], ["C", 0.1667, 1.0, 0.5519], ["C", 0.3333, 0.3333, 0.5519], ["C", 0.5, 0.6667, 0.5519], ["C", 0.5, 0.1667, 0.5519], ["C", 0.6667, 0.5, 0.5519], ["C", 0.8333, 0.8333, 0.5519], ["C", 0.6667, 1.0, 0.5519], ["C", 0.8333, 0.3333, 0.5519], ["C", 0.0, 0.6667, 0.5519], ["C", 0.0, 0.1667, 0.5519], ["Si", 0.1667, 0.5, 0.5088], ["Si", 0.3333, 0.8333, 0.5088], ["Si", 0.1667, 1.0, 0.5088], ["Si", 0.3333, 0.3333, 0.5088], ["Si", 0.5, 0.6667, 0.5088], ["Si", 0.5, 0.1667, 0.5088], ["Si", 0.6667, 0.5, 0.5088], ["Si", 0.8333, 0.8333, 0.5088], ["Si", 0.6667, 1.0, 0.5088], ["Si", 0.8333, 0.3333, 0.5088], ["Si", 0.0, 0.6667, 0.5088], ["Si", 0.0, 0.1667, 0.5088], ["C", 0.1667, 0.6667, 0.4945], ["C", 0.3333, 0.0, 0.4945], ["C", 0.1667, 0.1667, 0.4945], ["C", 0.3333, 0.5, 0.4945], ["C", 0.5, 0.8333, 0.4945], ["C", 0.5, 0.3333, 0.4945], ["C", 0.6667, 0.6667, 0.4945], ["C", 0.8333, 0.0, 0.4945], ["C", 0.6667, 0.1667, 0.4945], ["C", 0.8333, 0.5, 0.4945], ["C", 0.0, 0.8333, 0.4945], ["C", 0.0, 0.3333, 0.4945], ["Si", 0.1667, 0.6667, 0.4515], ["Si", 0.3333, 0.0, 0.4515], ["Si", 0.1667, 0.1667, 0.4515], ["Si", 0.3333, 0.5, 0.4515], ["Si", 0.5, 0.8333, 0.4515], ["Si", 0.5, 0.3333, 0.4515], ["Si", 0.6667, 0.6667, 0.4515], ["Si", 0.8333, 0.0, 0.4515], ["Si", 0.6667, 0.1667, 0.4515], ["Si", 0.8333, 0.5, 0.4515], ["Si", 0.0, 0.8333, 0.4515], ["Si", 0.0, 0.3333, 0.4515], ["C", 1.0, 0.5, 0.4373], ["C", 0.1667, 0.8333, 0.4373], ["C", 0.0, 0.0, 0.4373], ["C", 0.1667, 0.3333, 0.4373], ["C", 0.3333, 0.6667, 0.4373], ["C", 0.3333, 0.1667, 0.4373], ["C", 0.5, 0.5, 0.4373], ["C", 0.6667, 0.8333, 0.4373], ["C", 0.5, 1.0, 0.4373], ["C", 0.6667, 0.3333, 0.4373], ["C", 0.8333, 0.6667, 0.4373], ["C", 0.8333, 0.1667, 0.4373], ["Si", 1.0, 0.5, 0.3943], ["Si", 0.1667, 0.8333, 0.3943], ["Si", 0.0, 0.0, 0.3943], ["Si", 0.1667, 0.3333, 0.3943], ["Si", 0.3333, 0.6667, 0.3943], ["Si", 0.3333, 0.1667, 0.3943], ["Si", 0.5, 0.5, 0.3943], ["Si", 0.6667, 0.8333, 0.3943], ["Si", 0.5, 1.0, 0.3943], ["Si", 0.6667, 0.3333, 0.3943], ["Si", 0.8333, 0.6667, 0.3943], ["Si", 0.8333, 0.1667, 0.3943], ["C", 0.1667, 0.6667, 0.3799], ["C", 0.3333, 0.0, 0.3799], ["C", 0.1667, 0.1667, 0.3799], ["C", 0.3333, 0.5, 0.3799], ["C", 0.5, 0.8333, 0.3799], ["C", 0.5, 0.3333, 0.3799], ["C", 0.6667, 0.6667, 0.3799], ["C", 0.8333, 0.0, 0.3799], ["C", 0.6667, 0.1667, 0.3799], ["C", 0.8333, 0.5, 0.3799], ["C", 0.0, 0.8333, 0.3799], ["C", 0.0, 0.3333, 0.3799], ["H", 0.1667, 0.6667, 0.3556], ["H", 0.3333, 0.0, 0.3556], ["H", 0.1667, 0.1667, 0.3556], ["H", 0.3333, 0.5, 0.3556], ["H", 0.5, 0.8333, 0.3556], ["H", 0.5, 0.3333, 0.3556], ["H", 0.6667, 0.6667, 0.3556], ["H", 0.8333, 0.0, 0.3556], ["H", 0.6667, 0.1667, 0.3556], ["H", 0.8333, 0.5, 0.3556], ["H", 0.0, 0.8333, 0.3556], ["H", 0.0, 0.3333, 0.3556], ["Si", 0.9975, 0.5014, 0.0004], ["Si", 0.1686, 0.8393, 0.0014], ["Si", 0.0072, 0.0092, 0.9975], ["Si", 0.1744, 0.3413, 0.0011], ["Si", 0.3324, 0.6676, 0.0022], ["Si", 0.3358, 0.166, 0.0026], ["Si", 0.4987, 0.5093, 0.999], ["Si", 0.6643, 0.8401, 0.999], ["Si", 0.4935, 0.0011, 0.9999], ["Si", 0.6741, 0.339, 0.9993], ["Si", 0.8375, 0.6724, 0.9979], ["Si", 0.8362, 0.1711, 0.9974], ["C", 0.1649, 0.6685, 0.014], ["C", 0.3341, 0.0019, 0.0171], ["C", 0.1709, 0.1727, 0.0146], ["C", 0.3358, 0.5047, 0.0164], ["C", 0.4986, 0.8373, 0.0143], ["C", 0.5041, 0.3402, 0.012], ["C", 0.6685, 0.6724, 0.0126], ["C", 0.8355, 0.0042, 0.0123], ["C", 0.6664, 0.1673, 0.0128], ["C", 0.8346, 0.5055, 0.0147], ["C", 0.001, 0.8388, 0.0135], ["C", 0.0026, 0.336, 0.0136], ["Si", 0.1658, 0.6666, 0.0573], ["Si", 0.3336, 0.0001, 0.0585], ["Si", 0.1668, 0.1672, 0.0574], ["Si", 0.3339, 0.5005, 0.0582], ["Si", 0.5001, 0.8344, 0.0574], ["Si", 0.5013, 0.3352, 0.0566], ["Si", 0.6672, 0.6678, 0.0564], ["Si", 0.8339, 0.0008, 0.0562], ["Si", 0.6667, 0.1665, 0.0565], ["Si", 0.8335, 0.5013, 0.0572], ["Si", 0.9996, 0.8344, 0.0567], ["Si", 0.0001, 0.3333, 0.0569], ["C", 0.1667, 0.5, 0.0715], ["C", 0.3333, 0.8333, 0.0715], ["C", 0.1667, 1.0, 0.0715], ["C", 0.3333, 0.3333, 0.0715], ["C", 0.5, 0.6667, 0.0715], ["C", 0.5, 0.1667, 0.0715], ["C", 0.6667, 0.5, 0.0715], ["C", 0.8333, 0.8333, 0.0715], ["C", 0.6667, 1.0, 0.0715], ["C", 0.8333, 0.3333, 0.0715], ["C", 0.0, 0.6667, 0.0715], ["C", 0.0, 0.1667, 0.0715], ["Si", 0.1667, 0.5, 0.1145], ["Si", 0.3333, 0.8333, 0.1145], ["Si", 0.1667, 1.0, 0.1145], ["Si", 0.3333, 0.3333, 0.1145], ["Si", 0.5, 0.6667, 0.1145], ["Si", 0.5, 0.1667, 0.1145], ["Si", 0.6667, 0.5, 0.1145], ["Si", 0.8333, 0.8333, 0.1145], ["Si", 0.6667, 1.0, 0.1145], ["Si", 0.8333, 0.3333, 0.1145], ["Si", 0.0, 0.6667, 0.1145], ["Si", 0.0, 0.1667, 0.1145], ["C", 0.1667, 0.6667, 0.1289], ["C", 0.3333, 0.0, 0.1289], ["C", 0.1667, 0.1667, 0.1289], ["C", 0.3333, 0.5, 0.1289], ["C", 0.5, 0.8333, 0.1289], ["C", 0.5, 0.3333, 0.1289], ["C", 0.6667, 0.6667, 0.1289], ["C", 0.8333, 0.0, 0.1289], ["C", 0.6667, 0.1667, 0.1289], ["C", 0.8333, 0.5, 0.1289], ["C", 0.0, 0.8333, 0.1289], ["C", 0.0, 0.3333, 0.1289], ["Si", 0.1667, 0.6667, 0.1718], ["Si", 0.3333, 0.0, 0.1718], ["Si", 0.1667, 0.1667, 0.1718], ["Si", 0.3333, 0.5, 0.1718], ["Si", 0.5, 0.8333, 0.1718], ["Si", 0.5, 0.3333, 0.1718], ["Si", 0.6667, 0.6667, 0.1718], ["Si", 0.8333, 0.0, 0.1718], ["Si", 0.6667, 0.1667, 0.1718], ["Si", 0.8333, 0.5, 0.1718], ["Si", 0.0, 0.8333, 0.1718], ["Si", 0.0, 0.3333, 0.1718], ["C", 1.0, 0.5, 0.186], ["C", 0.1667, 0.8333, 0.186], ["C", 0.0, 0.0, 0.186], ["C", 0.1667, 0.3333, 0.186], ["C", 0.3333, 0.6667, 0.186], ["C", 0.3333, 0.1667, 0.186], ["C", 0.5, 0.5, 0.186], ["C", 0.6667, 0.8333, 0.186], ["C", 0.5, 1.0, 0.186], ["C", 0.6667, 0.3333, 0.186], ["C", 0.8333, 0.6667, 0.186], ["C", 0.8333, 0.1667, 0.186], ["Si", 1.0, 0.5, 0.2291], ["Si", 0.1667, 0.8333, 0.2291], ["Si", 0.0, 0.0, 0.2291], ["Si", 0.1667, 0.3333, 0.2291], ["Si", 0.3333, 0.6667, 0.2291], ["Si", 0.3333, 0.1667, 0.2291], ["Si", 0.5, 0.5, 0.2291], ["Si", 0.6667, 0.8333, 0.2291], ["Si", 0.5, 1.0, 0.2291], ["Si", 0.6667, 0.3333, 0.2291], ["Si", 0.8333, 0.6667, 0.2291], ["Si", 0.8333, 0.1667, 0.2291], ["C", 0.1667, 0.6667, 0.2434], ["C", 0.3333, 0.0, 0.2434], ["C", 0.1667, 0.1667, 0.2434], ["C", 0.3333, 0.5, 0.2434], ["C", 0.5, 0.8333, 0.2434], ["C", 0.5, 0.3333, 0.2434], ["C", 0.6667, 0.6667, 0.2434], ["C", 0.8333, 0.0, 0.2434], ["C", 0.6667, 0.1667, 0.2434], ["C", 0.8333, 0.5, 0.2434], ["C", 0.0, 0.8333, 0.2434], ["C", 0.0, 0.3333, 0.2434], ["H", 0.1667, 0.6667, 0.2678], ["H", 0.3333, 0.0, 0.2678], ["H", 0.1667, 0.1667, 0.2678], ["H", 0.3333, 0.5, 0.2678], ["H", 0.5, 0.8333, 0.2678], ["H", 0.5, 0.3333, 0.2678], ["H", 0.6667, 0.6667, 0.2678], ["H", 0.8333, 0.0, 0.2678], ["H", 0.6667, 0.1667, 0.2678], ["H", 0.8333, 0.5, 0.2678], ["H", 0.0, 0.8333, 0.2678], ["H", 0.0, 0.3333, 0.2678], ["Tm", 0.0276, 0.5693, 0.739], ["O", 0.8302, 0.7989, 0.828], ["O", 0.4813, 0.7415, 0.8324], ["O", 0.33, 0.6412, 0.6613], ["B", 0.7834, 0.1064, 0.8352], ["B", 0.5575, 0.8158, 0.7101], ["O", 0.3436, 0.4509, 0.7482], ["O", 0.7074, 0.3467, 0.9625], ["Tm", 0.4665, 0.816, 0.9266], ["O", 0.8438, 0.8724, 0.7018], ["O", 0.8914, 0.8017, 0.8789], ["O", 0.2198, 0.571, 0.767], ["O", 0.0406, 0.993, 0.7702], ["O", 0.5271, 0.6842, 0.7112], ["B", 0.8748, 0.3077, 0.7969], ["O", 0.6046, 0.4519, 0.7056], ["O", 0.8629, 0.1665, 0.7205], ["O", 0.4098, 0.2475, 0.8424], ["O", 0.3024, 0.1272, 0.6612], ["B", 0.5277, 0.4395, 0.9011], ["O", 0.2141, 0.3698, 0.9636], ["O", 0.9737, 0.4854, 0.9632], ["O", 0.9169, 0.3464, 0.7684], ["O", 0.8335, 0.1595, 0.8041], ["O", 0.5523, 0.5174, 0.8114], ["O", 0.1115, 0.1429, 0.7281], ["O", 0.9307, 0.6918, 0.7399], ["B", 0.5825, 0.422, 0.6766], ["O", 0.4945, 0.0152, 0.6614], ["B", 0.382, 0.3524, 0.8538], ["Tm", 0.7277, 0.7504, 0.932], ["O", 0.4519, 0.9848, 0.9623], ["O", 0.1598, 0.3323, 0.7842], ["O", 0.3295, 0.6454, 0.965], ["Tm", 0.0842, 0.3843, 0.8481], ["O", 0.8633, 0.537, 0.8574], ["O", 0.9707, 0.9668, 0.6564], ["B", 0.8412, 0.3821, 0.9499], ["O", 0.4017, 0.8817, 0.8851], ["O", 0.1677, 0.5473, 0.8822], ["O", 0.4024, 0.9095, 0.8231], ["O", 0.8793, 0.9772, 0.9088], ["O", 0.2352, 0.0128, 0.7363], ["Tm", 0.9947, 0.1276, 0.6875], ["B", 0.7977, 0.4505, 0.8318], ["B", 0.827, 0.837, 0.6708], ["O", 0.3174, 0.534, 0.9208], ["O", 0.169, 0.318, 0.6618], ["B", 0.1721, 0.6182, 0.7926], ["O", 0.8968, 0.3962, 0.8207], ["O", 0.8773, 0.1783, 0.858], ["O", 0.8553, 0.3798, 0.7106], ["O", 0.6447, 0.8448, 0.9617], ["O", 0.4756, 0.1271, 0.7204], ["O", 0.2975, 0.0064, 0.922], ["B", 0.1273, 0.0448, 0.7451], ["O", 0.3331, 0.1332, 0.9659], ["Tm", 0.214, 0.1922, 0.9323], ["Tm", 0.7333, 0.6622, 0.7247], ["B", 0.2407, 0.4526, 0.7651], ["O", 0.1679, 0.7078, 0.7025], ["Tm", 0.892, 0.5794, 0.9022], ["O", 0.5751, 0.9402, 0.7127], ["O", 0.828, 0.7021, 0.6611], ["Tm", 0.9677, 0.1616, 0.7634], ["O", 0.1828, 0.5848, 0.8214], ["O", 0.6386, 0.3411, 0.6614], ["O", 0.4125, 0.207, 0.767], ["O", 0.1062, 0.6908, 0.7829], ["O", 0.4846, 0.466, 0.8713], ["B", 0.934, 0.8064, 0.847], ["B", 0.9373, 0.3188, 0.7153], ["O", 0.509, 0.1303, 0.8705], ["Tm", 0.6698, 0.1662, 0.6951], ["B", 0.6797, 0.5684, 0.7964], ["B", 0.1735, 0.9173, 0.9064], ["O", 0.4979, 0.4704, 0.6603], ["O", 0.658, 0.3217, 0.8364], ["B", 0.9601, 0.9346, 0.8945], ["O", 0.6996, 0.8383, 0.6586], ["O", 0.1069, 0.3167, 0.9018], ["B", 0.334, 0.5161, 0.953], ["O", 0.0274, 0.5438, 0.6607], ["O", 0.62, 0.0452, 0.9069], ["Tm", 0.3685, 0.3356, 0.7942], ["O", 0.1925, 0.8631, 0.9648], ["O", 0.1095, 0.0041, 0.897], ["O", 0.1138, 0.778, 0.8989], ["O", 0.8407, 0.6768, 0.9607], ["B", 0.3862, 0.1253, 0.7427], ["O", 0.7146, 0.6631, 0.7727], ["O", 0.8503, 0.374, 0.9184], ["Tm", 0.3147, 0.4898, 0.6953], ["B", 0.5137, 0.0234, 0.8868], ["Tm", 0.9544, 0.7659, 0.7876], ["B", 0.1944, 0.4663, 0.9032], ["Tm", 0.8481, 0.1675, 0.9122], ["O", 0.1557, 0.8053, 0.6571], ["B", 0.318, 0.9925, 0.9541], ["O", 0.4249, 0.3249, 0.915], ["O", 0.0857, 0.3904, 0.7153], ["O", 0.0318, 0.0365, 0.9614], ["Tm", 0.2288, 0.7674, 0.8526], ["Tm", 0.6182, 0.6939, 0.8547], ["O", 0.2669, 0.3514, 0.8409], ["B", 0.5069, 0.879, 0.8295], ["O", 0.5867, 0.7525, 0.899], ["O", 0.6538, 0.9862, 0.8378], ["O", 0.6698, 0.5407, 0.9078], ["O", 0.7878, 0.5369, 0.8049], ["B", 0.1159, 0.6762, 0.674], ["O", 0.4749, 0.5293, 0.9619], ["O", 0.844, 0.1907, 0.9606], ["B", 0.5336, 0.2339, 0.8502], ["O", 0.831, 0.1644, 0.661], ["O", 0.0609, 0.8244, 0.8367], ["Tm", 0.3074, 0.9699, 0.6899]]}, "structure_after_r2scan": {"lattice_angstrom": [[9.228, 5.328, 0.0], [-9.228, 5.328, 0.0], [0.0, 0.0, 43.963]], "sites_fractional": [["Si", 0.0048, 0.5053, 0.6238], ["Si", 0.1646, 0.8267, 0.6195], ["Si", 0.9964, 0.9942, 0.6198], ["Si", 0.1671, 0.3296, 0.6244], ["Si", 0.3359, 0.6624, 0.6246], ["Si", 0.3251, 0.1559, 0.6249], ["Si", 0.4991, 0.4928, 0.6223], ["Si", 0.6698, 0.8331, 0.6227], ["Si", 0.4991, 0.0004, 0.6244], ["Si", 0.6615, 0.3328, 0.6232], ["Si", 0.8318, 0.6703, 0.6241], ["Si", 0.8334, 0.166, 0.6238], ["C", 0.1702, 0.6635, 0.6077], ["C", 0.3319, 0.9959, 0.6087], ["C", 0.1644, 0.1634, 0.6091], ["C", 0.3338, 0.4957, 0.6096], ["C", 0.5012, 0.8333, 0.6107], ["C", 0.4943, 0.3255, 0.6089], ["C", 0.6638, 0.6627, 0.6087], ["C", 0.8324, 0.0007, 0.6075], ["C", 0.6666, 0.1678, 0.6101], ["C", 0.8327, 0.5008, 0.6112], ["C", 0.9987, 0.829, 0.6074], ["C", 0.0012, 0.3349, 0.6106], ["Si", 0.1678, 0.6657, 0.5655], ["Si", 0.3335, 0.9997, 0.566], ["Si", 0.1667, 0.1665, 0.5661], ["Si", 0.3333, 0.4991, 0.5664], ["Si", 0.5, 0.8333, 0.5668], ["Si", 0.4983, 0.3313, 0.5661], ["Si", 0.666, 0.6657, 0.566], ["Si", 0.8329, 0.0006, 0.5655], ["Si", 0.6666, 0.1668, 0.5665], ["Si", 0.8332, 0.5005, 0.5668], ["Si", 0.9993, 0.8321, 0.5652], ["Si", 0.0005, 0.3338, 0.5668], ["C", 0.1667, 0.5, 0.5519], ["C", 0.3333, 0.8333, 0.5519], ["C", 0.1667, 1.0, 0.5519], ["C", 0.3333, 0.3333, 0.5519], ["C", 0.5, 0.6667, 0.5519], ["C", 0.5, 0.1667, 0.5519], ["C", 0.6667, 0.5, 0.5519], ["C", 0.8333, 0.8333, 0.5519], ["C", 0.6667, 1.0, 0.5519], ["C", 0.8333, 0.3333, 0.5519], ["C", 0.0, 0.6667, 0.5519], ["C", 0.0, 0.1667, 0.5519], ["Si", 0.1667, 0.5, 0.5088], ["Si", 0.3333, 0.8333, 0.5088], ["Si", 0.1667, 1.0, 0.5088], ["Si", 0.3333, 0.3333, 0.5088], ["Si", 0.5, 0.6667, 0.5088], ["Si", 0.5, 0.1667, 0.5088], ["Si", 0.6667, 0.5, 0.5088], ["Si", 0.8333, 0.8333, 0.5088], ["Si", 0.6667, 1.0, 0.5088], ["Si", 0.8333, 0.3333, 0.5088], ["Si", 0.0, 0.6667, 0.5088], ["Si", 0.0, 0.1667, 0.5088], ["C", 0.1667, 0.6667, 0.4945], ["C", 0.3333, 0.0, 0.4945], ["C", 0.1667, 0.1667, 0.4945], ["C", 0.3333, 0.5, 0.4945], ["C", 0.5, 0.8333, 0.4945], ["C", 0.5, 0.3333, 0.4945], ["C", 0.6667, 0.6667, 0.4945], ["C", 0.8333, 0.0, 0.4945], ["C", 0.6667, 0.1667, 0.4945], ["C", 0.8333, 0.5, 0.4945], ["C", 0.0, 0.8333, 0.4945], ["C", 0.0, 0.3333, 0.4945], ["Si", 0.1667, 0.6667, 0.4515], ["Si", 0.3333, 0.0, 0.4515], ["Si", 0.1667, 0.1667, 0.4515], ["Si", 0.3333, 0.5, 0.4515], ["Si", 0.5, 0.8333, 0.4515], ["Si", 0.5, 0.3333, 0.4515], ["Si", 0.6667, 0.6667, 0.4515], ["Si", 0.8333, 0.0, 0.4515], ["Si", 0.6667, 0.1667, 0.4515], ["Si", 0.8333, 0.5, 0.4515], ["Si", 0.0, 0.8333, 0.4515], ["Si", 0.0, 0.3333, 0.4515], ["C", 1.0, 0.5, 0.4373], ["C", 0.1667, 0.8333, 0.4373], ["C", 0.0, 0.0, 0.4373], ["C", 0.1667, 0.3333, 0.4373], ["C", 0.3333, 0.6667, 0.4373], ["C", 0.3333, 0.1667, 0.4373], ["C", 0.5, 0.5, 0.4373], ["C", 0.6667, 0.8333, 0.4373], ["C", 0.5, 1.0, 0.4373], ["C", 0.6667, 0.3333, 0.4373], ["C", 0.8333, 0.6667, 0.4373], ["C", 0.8333, 0.1667, 0.4373], ["Si", 1.0, 0.5, 0.3943], ["Si", 0.1667, 0.8333, 0.3943], ["Si", 0.0, 0.0, 0.3943], ["Si", 0.1667, 0.3333, 0.3943], ["Si", 0.3333, 0.6667, 0.3943], ["Si", 0.3333, 0.1667, 0.3943], ["Si", 0.5, 0.5, 0.3943], ["Si", 0.6667, 0.8333, 0.3943], ["Si", 0.5, 1.0, 0.3943], ["Si", 0.6667, 0.3333, 0.3943], ["Si", 0.8333, 0.6667, 0.3943], ["Si", 0.8333, 0.1667, 0.3943], ["C", 0.1667, 0.6667, 0.3799], ["C", 0.3333, 0.0, 0.3799], ["C", 0.1667, 0.1667, 0.3799], ["C", 0.3333, 0.5, 0.3799], ["C", 0.5, 0.8333, 0.3799], ["C", 0.5, 0.3333, 0.3799], ["C", 0.6667, 0.6667, 0.3799], ["C", 0.8333, 0.0, 0.3799], ["C", 0.6667, 0.1667, 0.3799], ["C", 0.8333, 0.5, 0.3799], ["C", 0.0, 0.8333, 0.3799], ["C", 0.0, 0.3333, 0.3799], ["H", 0.1667, 0.6667, 0.3556], ["H", 0.3333, 0.0, 0.3556], ["H", 0.1667, 0.1667, 0.3556], ["H", 0.3333, 0.5, 0.3556], ["H", 0.5, 0.8333, 0.3556], ["H", 0.5, 0.3333, 0.3556], ["H", 0.6667, 0.6667, 0.3556], ["H", 0.8333, 0.0, 0.3556], ["H", 0.6667, 0.1667, 0.3556], ["H", 0.8333, 0.5, 0.3556], ["H", 0.0, 0.8333, 0.3556], ["H", 0.0, 0.3333, 0.3556], ["Si", 0.9968, 0.4989, 0.9998], ["Si", 0.1669, 0.8367, 0.0018], ["Si", 0.0042, 0.0073, 0.9984], ["Si", 0.1731, 0.3376, 0.0018], ["Si", 0.3303, 0.6645, 0.0024], ["Si", 0.334, 0.1628, 0.0025], ["Si", 0.4978, 0.5058, 0.9995], ["Si", 0.662, 0.8385, 0.9991], ["Si", 0.4922, 0.9982, 0.0005], ["Si", 0.6728, 0.3361, 0.9988], ["Si", 0.8381, 0.6694, 0.9979], ["Si", 0.8344, 0.1712, 0.9991], ["C", 0.1636, 0.6661, 0.0139], ["C", 0.333, 0.9997, 0.0173], ["C", 0.1698, 0.1699, 0.015], ["C", 0.3349, 0.5023, 0.0166], ["C", 0.4965, 0.8342, 0.0145], ["C", 0.5027, 0.3373, 0.0118], ["C", 0.6683, 0.6709, 0.0122], ["C", 0.833, 0.003, 0.0125], ["C", 0.6643, 0.1653, 0.0135], ["C", 0.8339, 0.503, 0.0146], ["C", 0.9996, 0.837, 0.0136], ["C", 0.0025, 0.3346, 0.0141], ["Si", 0.1653, 0.666, 0.0573], ["Si", 0.3334, 0.9998, 0.0586], ["Si", 0.1668, 0.1669, 0.0575], ["Si", 0.3338, 0.5002, 0.0583], ["Si", 0.4995, 0.8337, 0.0574], ["Si", 0.5011, 0.3346, 0.0565], ["Si", 0.6672, 0.6674, 0.0563], ["Si", 0.8332, 0.0005, 0.0564], ["Si", 0.666, 0.166, 0.0568], ["Si", 0.8334, 0.5008, 0.057], ["Si", 0.9994, 0.8339, 0.0567], ["Si", 0.0003, 0.3333, 0.0571], ["C", 0.1667, 0.5, 0.0715], ["C", 0.3333, 0.8333, 0.0715], ["C", 0.1667, 1.0, 0.0715], ["C", 0.3333, 0.3333, 0.0715], ["C", 0.5, 0.6667, 0.0715], ["C", 0.5, 0.1667, 0.0715], ["C", 0.6667, 0.5, 0.0715], ["C", 0.8333, 0.8333, 0.0715], ["C", 0.6667, 1.0, 0.0715], ["C", 0.8333, 0.3333, 0.0715], ["C", 0.0, 0.6667, 0.0715], ["C", 0.0, 0.1667, 0.0715], ["Si", 0.1667, 0.5, 0.1145], ["Si", 0.3333, 0.8333, 0.1145], ["Si", 0.1667, 1.0, 0.1145], ["Si", 0.3333, 0.3333, 0.1145], ["Si", 0.5, 0.6667, 0.1145], ["Si", 0.5, 0.1667, 0.1145], ["Si", 0.6667, 0.5, 0.1145], ["Si", 0.8333, 0.8333, 0.1145], ["Si", 0.6667, 1.0, 0.1145], ["Si", 0.8333, 0.3333, 0.1145], ["Si", 0.0, 0.6667, 0.1145], ["Si", 0.0, 0.1667, 0.1145], ["C", 0.1667, 0.6667, 0.1289], ["C", 0.3333, 0.0, 0.1289], ["C", 0.1667, 0.1667, 0.1289], ["C", 0.3333, 0.5, 0.1289], ["C", 0.5, 0.8333, 0.1289], ["C", 0.5, 0.3333, 0.1289], ["C", 0.6667, 0.6667, 0.1289], ["C", 0.8333, 0.0, 0.1289], ["C", 0.6667, 0.1667, 0.1289], ["C", 0.8333, 0.5, 0.1289], ["C", 0.0, 0.8333, 0.1289], ["C", 0.0, 0.3333, 0.1289], ["Si", 0.1667, 0.6667, 0.1718], ["Si", 0.3333, 0.0, 0.1718], ["Si", 0.1667, 0.1667, 0.1718], ["Si", 0.3333, 0.5, 0.1718], ["Si", 0.5, 0.8333, 0.1718], ["Si", 0.5, 0.3333, 0.1718], ["Si", 0.6667, 0.6667, 0.1718], ["Si", 0.8333, 0.0, 0.1718], ["Si", 0.6667, 0.1667, 0.1718], ["Si", 0.8333, 0.5, 0.1718], ["Si", 0.0, 0.8333, 0.1718], ["Si", 0.0, 0.3333, 0.1718], ["C", 1.0, 0.5, 0.186], ["C", 0.1667, 0.8333, 0.186], ["C", 0.0, 0.0, 0.186], ["C", 0.1667, 0.3333, 0.186], ["C", 0.3333, 0.6667, 0.186], ["C", 0.3333, 0.1667, 0.186], ["C", 0.5, 0.5, 0.186], ["C", 0.6667, 0.8333, 0.186], ["C", 0.5, 1.0, 0.186], ["C", 0.6667, 0.3333, 0.186], ["C", 0.8333, 0.6667, 0.186], ["C", 0.8333, 0.1667, 0.186], ["Si", 1.0, 0.5, 0.2291], ["Si", 0.1667, 0.8333, 0.2291], ["Si", 0.0, 0.0, 0.2291], ["Si", 0.1667, 0.3333, 0.2291], ["Si", 0.3333, 0.6667, 0.2291], ["Si", 0.3333, 0.1667, 0.2291], ["Si", 0.5, 0.5, 0.2291], ["Si", 0.6667, 0.8333, 0.2291], ["Si", 0.5, 1.0, 0.2291], ["Si", 0.6667, 0.3333, 0.2291], ["Si", 0.8333, 0.6667, 0.2291], ["Si", 0.8333, 0.1667, 0.2291], ["C", 0.1667, 0.6667, 0.2434], ["C", 0.3333, 0.0, 0.2434], ["C", 0.1667, 0.1667, 0.2434], ["C", 0.3333, 0.5, 0.2434], ["C", 0.5, 0.8333, 0.2434], ["C", 0.5, 0.3333, 0.2434], ["C", 0.6667, 0.6667, 0.2434], ["C", 0.8333, 0.0, 0.2434], ["C", 0.6667, 0.1667, 0.2434], ["C", 0.8333, 0.5, 0.2434], ["C", 0.0, 0.8333, 0.2434], ["C", 0.0, 0.3333, 0.2434], ["H", 0.1667, 0.6667, 0.2678], ["H", 0.3333, 0.0, 0.2678], ["H", 0.1667, 0.1667, 0.2678], ["H", 0.3333, 0.5, 0.2678], ["H", 0.5, 0.8333, 0.2678], ["H", 0.5, 0.3333, 0.2678], ["H", 0.6667, 0.6667, 0.2678], ["H", 0.8333, 0.0, 0.2678], ["H", 0.6667, 0.1667, 0.2678], ["H", 0.8333, 0.5, 0.2678], ["H", 0.0, 0.8333, 0.2678], ["H", 0.0, 0.3333, 0.2678], ["Tm", 0.0414, 0.5695, 0.7401], ["O", 0.8297, 0.7844, 0.8309], ["O", 0.5022, 0.7533, 0.8356], ["O", 0.3341, 0.6476, 0.6612], ["B", 0.7898, 0.0986, 0.8343], ["B", 0.5784, 0.8208, 0.7066], ["O", 0.3553, 0.463, 0.7417], ["O", 0.7071, 0.3378, 0.9625], ["Tm", 0.457, 0.8067, 0.927], ["O", 0.8493, 0.8697, 0.7022], ["O", 0.8812, 0.771, 0.8818], ["O", 0.2378, 0.5722, 0.7683], ["O", 0.0573, 0.996, 0.7723], ["O", 0.544, 0.6882, 0.7091], ["B", 0.8891, 0.3076, 0.7992], ["O", 0.6113, 0.4513, 0.7056], ["O", 0.8655, 0.1641, 0.7222], ["O", 0.3919, 0.2089, 0.848], ["O", 0.3059, 0.1288, 0.6615], ["B", 0.5183, 0.4148, 0.9019], ["O", 0.2151, 0.3618, 0.9643], ["O", 0.9724, 0.4744, 0.9629], ["O", 0.9372, 0.3541, 0.7714], ["O", 0.8834, 0.1715, 0.8073], ["O", 0.5508, 0.5138, 0.8114], ["O", 0.1159, 0.1299, 0.7275], ["O", 0.9395, 0.6894, 0.7422], ["B", 0.5879, 0.4218, 0.6766], ["O", 0.4981, 0.0171, 0.6614], ["B", 0.3655, 0.3179, 0.8582], ["Tm", 0.6954, 0.7108, 0.935], ["O", 0.449, 0.9787, 0.9631], ["O", 0.2003, 0.3387, 0.783], ["O", 0.3253, 0.6372, 0.9651], ["Tm", 0.0728, 0.3559, 0.8494], ["O", 0.8314, 0.5108, 0.8601], ["O", 0.9731, 0.9678, 0.6567], ["B", 0.8395, 0.345, 0.9516], ["O", 0.402, 0.882, 0.8845], ["O", 0.1558, 0.5246, 0.8826], ["O", 0.3918, 0.8918, 0.8233], ["O", 0.8621, 0.9431, 0.9116], ["O", 0.2436, 0.0059, 0.7372], ["Tm", 0.999, 0.1306, 0.6878], ["B", 0.7806, 0.4373, 0.8324], ["B", 0.8318, 0.8373, 0.6709], ["O", 0.3083, 0.5194, 0.9212], ["O", 0.1707, 0.3194, 0.6618], ["B", 0.1782, 0.6039, 0.794], ["O", 0.8767, 0.3749, 0.824], ["O", 0.8635, 0.1476, 0.8608], ["O", 0.8614, 0.3805, 0.7131], ["O", 0.6401, 0.8421, 0.9619], ["O", 0.4831, 0.1225, 0.7208], ["O", 0.2957, 0.9934, 0.9221], ["B", 0.1356, 0.0382, 0.7459], ["O", 0.3277, 0.126, 0.966], ["Tm", 0.2013, 0.175, 0.9327], ["Tm", 0.7422, 0.6606, 0.7253], ["B", 0.2696, 0.4607, 0.7636], ["O", 0.1716, 0.7076, 0.7025], ["Tm", 0.8815, 0.5528, 0.9059], ["O", 0.5927, 0.9433, 0.7105], ["O", 0.8306, 0.7015, 0.6612], ["Tm", 0.9983, 0.1791, 0.763], ["O", 0.18, 0.558, 0.8225], ["O", 0.6433, 0.3412, 0.6614], ["O", 0.4213, 0.1994, 0.7678], ["O", 0.1086, 0.6761, 0.7858], ["O", 0.4756, 0.4403, 0.8721], ["B", 0.9275, 0.7804, 0.8499], ["B", 0.9399, 0.3153, 0.7171], ["O", 0.5526, 0.1395, 0.8714], ["Tm", 0.6761, 0.1679, 0.6949], ["B", 0.6815, 0.5679, 0.797], ["B", 0.1682, 0.8968, 0.9081], ["O", 0.5016, 0.4703, 0.6606], ["O", 0.6293, 0.3156, 0.8316], ["B", 0.9453, 0.9025, 0.8977], ["O", 0.7033, 0.8393, 0.6591], ["O", 0.1003, 0.2966, 0.9029], ["B", 0.3288, 0.507, 0.9532], ["O", 0.0297, 0.543, 0.661], ["O", 0.6164, 0.026, 0.9093], ["Tm", 0.3777, 0.3096, 0.8001], ["O", 0.1896, 0.8585, 0.9653], ["O", 0.0949, 0.9765, 0.9001], ["O", 0.1136, 0.7573, 0.9011], ["O", 0.8428, 0.6712, 0.9607], ["B", 0.3942, 0.1182, 0.7433], ["O", 0.7218, 0.6665, 0.7739], ["O", 0.8483, 0.3465, 0.9188], ["Tm", 0.3307, 0.4937, 0.6936], ["B", 0.5204, 0.0174, 0.8877], ["Tm", 0.9614, 0.762, 0.7894], ["B", 0.1855, 0.4474, 0.9039], ["Tm", 0.8439, 0.1417, 0.9129], ["O", 0.1573, 0.8049, 0.6572], ["B", 0.3165, 0.9868, 0.9545], ["O", 0.4123, 0.3017, 0.9154], ["O", 0.0879, 0.3811, 0.7176], ["O", 0.0245, 0.0385, 0.9624], ["Tm", 0.2257, 0.7456, 0.8538], ["Tm", 0.6151, 0.672, 0.8566], ["O", 0.2513, 0.3152, 0.8445], ["B", 0.5099, 0.8804, 0.8283], ["O", 0.5709, 0.7299, 0.9002], ["O", 0.6531, 0.0054, 0.8277], ["O", 0.6568, 0.5137, 0.9099], ["O", 0.7872, 0.5328, 0.8058], ["B", 0.1195, 0.6756, 0.6739], ["O", 0.4759, 0.527, 0.9618], ["O", 0.8405, 0.2026, 0.9617], ["B", 0.5314, 0.2187, 0.8508], ["O", 0.835, 0.165, 0.6611], ["O", 0.0547, 0.7983, 0.8398], ["Tm", 0.3106, 0.9689, 0.6897]]}, "definitions": "The barrier for holes is the channel's valence edge less the insulator's, and that for electrons is the insulator's conduction edge less the channel's. By our own rule, the glass's valence edge passes over one filled level for every 20 anions, which in oxides usually puts it 0.2 to 0.7 eV under the highest, and with nitrogen can put it further. Its conduction edge passes over up to as many empty levels that are spread over fewer than ten atoms.", "run_times": ["r²SCAN and HSE06 on the channel's crystal in our DFT code (8 atoms): 8 s on 16 vCPUs (Intel Xeon).", "melt, quench and vibrations of the glass with PET-MAD, 6 runs (120 atoms): 2,386 to 2,698 s each on 4 vCPUs (AMD EPYC).", "r²SCAN relaxation of the glass in our DFT code, 6 runs (120 atoms): 343 to 476 s each on 16 vCPUs (AMD EPYC, Intel Xeon).", "levels of the glass in our DFT code, once with HSE06 and twice with dielectric-dependent PBE0, 6 runs (120 atoms): 217 to 1,059 s each on 16 vCPUs (AMD EPYC, Intel Xeon).", "melt and quench of the insulator on the channel with PET-MAD, 10 runs (285 atoms): 696 to 2,071 s each on 16 vCPUs (AMD EPYC, Intel Xeon).", "r²SCAN relaxation of the stack in our DFT code, 10 runs (381 atoms): 210 to 502 s each on 16 vCPUs (AMD EPYC, Intel Xeon)."]}